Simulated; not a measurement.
{"formula": "Ca3YIn12", "space_group": "P4/mmm", "property": "plasma frequency and Fermi velocity", "method": {"name": "r²SCAN", "program": "The DFT code and BoltzTraP2 26.3.1", "known_error": "In our tests on 28 metals, its plasma frequencies missed the measured ones by 13% in the median and were mostly too high, most of all in the magnets Fe and FeSn, at 1.7 and 2.6 times the measured."}, "notes": ["BoltzTraP2 interpolated the bands from 2400 irreducible k-points. The sums over the Fermi surface are at 300 K, without spin–orbit coupling. The plasma frequency is Drude's, unscreened. All electrons are taken to have one mean free path λ, which isn't calculated. Correlations that make electrons heavier are left out."], "structure": {"cell": {"a": 4.663, "c": 18.642}, "sites": [["Ca", "1a", 0, 0, 0], ["Ca", "2g", 0, 0, 0.2521], ["Y", "1b", 0, 0, 0.5], ["In", "1c", 0.5, 0.5, 0], ["In", "1d", 0.5, 0.5, 0.5], ["In", "2h", 0.5, 0.5, 0.2513], ["In", "4i", 0, 0.5, 0.1257], ["In", "4i", 0, 0.5, 0.3762]], "relaxed_in": "r²SCAN", "starting_structure": "a calculated one from the Alexandria database"}, "values": {"plasma_frequency_eV": 6.08, "rms_fermi_velocity_1e5_m_per_s": 9.05, "resistivity_times_mean_free_path_1e-16_ohm_m2": 12.9, "lowest_plasma_frequency_eV": 5.83, "highest_plasma_frequency_eV": 6.2, "resistivity_times_mean_free_path_along_best_axis_1e-16_ohm_m2": 12.3, "resistivity_times_mean_free_path_along_worst_axis_1e-16_ohm_m2": 14.2}, "ground_state": {"method": "r²SCAN", "program": "dft", "energy_above_hull_meV_per_atom": 25, "magnetic_order": "none"}, "notes_on_the_results": {"notes": ["The plasma frequency is 6.20 eV in the ab plane and 5.83 along c, with a root mean square of 6.08. On their own k-mesh, these sums have 0.44 states per eV and atom at the Fermi level.", "The resistivity times λ is 12.3 × 10⁻¹⁶ Ω m² in the ab plane and 14.2 along c, with a harmonic mean of 12.9."]}, "run_times": {"this_property": ["r²SCAN single point with band energies, 12 runs (16 atoms, 144 k-points): from 13 s (bands at 30 k-points) to 1.7 min (bands at 1,200 k-points) on 16 vCPUs (AMD EPYC), summing to 11 min.", "BoltzTraP2, band interpolation and Boltzmann transport, 6 runs (16 atoms): from 5 s (9 bands, 30 irreducible k-points) to 44 s (11 bands, 2,400 irreducible k-points) on 4 vCPUs (Intel Xeon), summing to 93 s.", "Together these used 3.0 vCPU-hours."]}}